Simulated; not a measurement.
{"step": "H2* + Cl* → HCl* + H*", "face": "Mo(110)", "about": "Part of a network of reactions for the thermal atomic layer deposition of Mo on itself. The slab was cut from the crystal at rev-vdW-DF2's lattice (a = 3.149 Å), and is 6.7 Å thick, with its lowest 50% of atoms held. In rev-vdW-DF2's tests of this slab with Cl, CO and an adatom, a finer k-mesh than the energies' moved an energy of adsorption by up to 0.03 eV (1.5%), a wider cell (where the site was the same) by 0.02 eV (0.8%), and more held layers by 0.02 eV (0.9%), where the percentages are of those energies' mean size. ", "method": "Plane-wave PAW DFT in our DFT code. rev-vdW-DF2 made the structures and vibrations, from starts that learned potentials proposed, and r²SCAN+rVV10, optB88-vdW and RPBE are single points on those structures. optB88-vdW is close kin to rev-vdW-DF2, so their agreement shows little, and RPBE has no dispersion, so it binds large fragments too weakly. A star marks what is adsorbed. Each fragment is alone in its cell on a clean face, where a film that grows is crowded and rough. Energies are electronic, with no zero-point energy unless they say so. The slab is Mo64, with its lowest 32 atoms held, in a cell of 1.12 nm² by 25 Å, with a dipole correction. Its k-mesh is 2×2 shifted for structures and 3×3 for energies, which are extrapolated from a Gaussian smearing of 0.2 eV. Each energy had a search for lower electronic states. rev-vdW-DF2's also tested for a magnet, and the other methods have spin only where it found one. Reactants and products are each at their lowest found, and apart, from runs that aren't among those timed here. For a metal complex that any cycle doses, a whole silane, H2, O2, O3 and N2O, that is only among the forms in which it lands from the gas.", "search": "The learned potential PET-MAD began 36 scans and 80 guesses with the bonds half made, and refined the lowest.", "known_errors": ["Against 9 binding energies of H, O and small molecules on Ru, Rh and Ir, derived from measurements, the mean absolute error was 0.33 eV (29% of the mean size) in rev-vdW-DF2, 0.49 (43%) in r²SCAN+rVV10, 0.33 (29%) in optB88-vdW and 0.29 (25%) in RPBE. In rev-vdW-DF2, all of them were too strong. RPBE's error is mostly that of NH₃ and two alkanes, which it binds too weakly or not at all. In rev-vdW-DF2, 7 differences between them of over 0.2 eV (0.61 on average) were 25% off, and 100% had the right sign. So rev-vdW-DF2 missed our pass mark (0.2 eV and 25%, with differences under 50% off and 85% right in sign). Trends between faces are barely tested. No measured case had a halogen, a precursor or a large ligand, or was on Mo or a compound.", "A random 162 steps were searched again on PET-MAD alone, about three times as hard and from another seed. In rev-vdW-DF2 its top was over 0.1 eV lower (about 14% of a typical barrier) in 24, and that much higher in 11. Only 10 of the lower ones were converged saddles that lead to the products, and those were at most 0.5 eV lower.", "As a test of the program alone, VASP made r²SCAN+rVV10 single points on the same structures for 1099 steps of smaller fragments without spin. Its barriers differed from our DFT code's by a mean 0.004 eV (0.6% of their mean size), and by at most 0.03."], "outcome": "Its barrier is unknown, which doesn't show that the step is slow. The search with the potential found no path from these reactants to these products.", "reaction_energy_eV": {"rev-vdW-DF2": 1.48, "r²SCAN+rVV10": 1.55, "optB88-vdW": 1.48, "RPBE": 1.31, "range": "0.24 eV, 16% of their mean size (0.07 eV without RPBE)", "signs": "agree"}, "run_times": ["a search for a fragment's poses with the learned potential PET-MAD (66 atoms): 113 s on 16 vCPUs (AMD EPYC).", "a search for a step's saddles with the learned potential PET-MAD (67 atoms): 364 s on 16 vCPUs (AMD EPYC)."]}